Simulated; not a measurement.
{"formula": "SrAg2S2", "space_group": "P-3m1", "property": "refractive index and optical absorption", "method": {"name": "r²SCAN by independent particles, moved to HSE06's gap, without excitons, local fields, phonons or spin–orbit coupling", "program": "dft", "known_error": "In our tests on 54 crystals with direct gaps over 1.2 eV, it missed the refractive index measured below the gap by 3% on average, while Abbe numbers were about a quarter too high, and absorption near the edge was often only half the measured."}, "notes": ["The onsets share the error of HSE06's gap. In our tests on 80 compounds of Cu or Ag, HSE06 missed the measured gap by 0.35 eV on average, and was usually too narrow.", "The remaining notes are on the crystal's structure and ground state.", "r²SCAN puts Cu's and Ag's filled d levels too high, so such a compound's gap is typically 0.6 to 1.1 eV too narrow, and can close."], "structure": {"cell": {"a": 4.282, "c": 7.02}, "sites": [["Ag", "2d", "1/3", "2/3", 0.379], ["Sr", "1a", 0, 0, 0], ["S", "2d", "1/3", "2/3", 0.7603]], "relaxed_in": "r²SCAN", "starting_structure": "a calculated one from the Alexandria database"}, "values": {"refractive_index_at_long_wavelengths": 2.44, "electronic_permittivity": 5.96, "refractive_index_at_589_nm": 2.69, "refractive_index_at_589_nm_by_polarisation": {"across c": 2.65, "along c": 2.77}, "birefringence_at_long_wavelengths": 0.024, "birefringence_at_589_nm": 0.118, "abbe_number": null, "onset_of_direct_absorption_at_1_per_μm_eV": 1.9, "onset_above_band_gap_eV": 0.05, "onset_of_direct_absorption_at_10_per_μm_eV": 3.43, "direct_absorption_at_589_nm_per_μm": 3.6, "efficiency_of_an_ideal_solar_cell_0.5_μm_thick_by_direct_absorption_percent": 24.0}, "ground_state": {"method": "r²SCAN", "program": "dft", "energy_above_hull_meV_per_atom": 2, "magnetic_order": "none"}, "notes_on_the_results": {"notes": ["Every transition is moved up by 0.59 eV, which makes the least direct gap 1.85 eV, as in HSE06. That is also its band gap.", "The transition across r²SCAN's least direct gap, at Γ, is allowed: its Kane energy 2|p|²/m is 2.83 eV, as a mean over polarisations (4.3 across c and 0.00 along c). That is summed over the 2 transitions within about 0.03 eV of the lowest. Another strong transition lies only 0.13 eV higher, and isn't counted.", "Some polarisation reaches 1 per μm at 1.87 eV, and at 1.99 eV all of them do, a spread of 0.11 eV. By axis, it is first reached at 1.87 eV across c and 1.99 eV along c.", "Up to 9 eV, the mean ε₂, smoothed, has peaks of 8.0 at 4.8 eV and 8.4 at 6.5 eV.", "Light of 589 nm lies above the direct gap, so the index there is the real part of a complex one, which we haven't tested and which can change fast with the wavelength. The mean index doesn't rise from 656 nm to 486, where it is 2.69 and 2.65, so it has no Abbe number.", "Sunlight (AM1.5G) offers 18.2 mA/cm² above the band gap of 1.85 eV, of which a film 500 nm thick on a mirror, with no reflection at its front, absorbs 16.8. With only the radiative loss of a perfect absorber with that gap, a film's efficiency would be 24.0%."]}, "run_times": {"this_property": ["HSE06 single point with band energies (5 atoms, 196 k-points, bands at 2 k-points): 17 s on 16 vCPUs (AMD EPYC).", "r²SCAN single point with independent-particle optics, 2 runs (5 atoms, 196 k-points): 5 s (1 k-point for the optics, 13 empty bands) and 5.0 min (27 empty bands) on 4 vCPUs (AMD EPYC).", "Together these used 25 vCPU-minutes."]}}